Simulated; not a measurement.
{"material": "amorphous La₅₅Al₄₀Ta₅ oxide", "family": "amorphous high-κ oxides", "design": {"base": "La", "second": "Ta", "second_percent": 5, "third": "Al", "third_percent": 40, "fourth": null, "fourth_percent": 0, "nitrogen": 0}, "nominal_atomic_percent": {"Al": 15.69, "La": 21.57, "O": 60.78, "Ta": 1.96}, "method": "One cell of this glass, which learned potentials quenched from the melt and DFT then relaxed. One cell's values scatter about the glass's. Springs kept the hot anions from pairing. So fast a quench leaves more disorder than a real glass has, and the composition may really crystallise or unmix. VASP then calculated the cells in r²SCAN+rVV10 at one k-point, without spin. A learned potential proposes how the ions follow a strain or a field, and directions in which it slides are pinned. That can leave one cell's modulus a fifth too high. The moduli are Voigt's averages, an upper bound. Neighbours are counted within 1.32 times the cation's usual distance to its three nearest anions, and their means are over the cations. The mean bond length averages each kind of bond's median. The formation energy is from the elements' crystals and molecules, with no correction. The electrons' responses are plain r²SCAN's. The spectrum is of independent electrons on a finer mesh, with the empty bands raised by HSE06's shift. Tauc's line is fitted where α is 30,000 to 200,000 per cm, and no gap is given where it ends well below the cells' lowest transitions. The index is at 633 nm, from ε∞ in a finite field, with that spectrum's dispersion.", "check_against_measurements": {"summary": "Against measurements on dense films and bulk glasses of oxides and oxynitrides, this method's mean error, and its root-mean-square error in a change, were: density 1% low and 5% (45 cases); Young's modulus 18% low and 21% (29 cases); index 1% high and 3% (34 cases); dielectric constant κ 3% low and 37% (76 cases); Tauc gap 13% low and 23% (31 cases, and 1 with no value). Over amorphous materials of all sorts, they were 1% high and 2% for 50 bond lengths, and 1% high and 13% for 53 coordination numbers. No formation energy or thermal conductivity was compared.", "properties": {"density": {"bar": "met", "least_change_taken_as_resolved": "12%"}, "Young's modulus": {"bar": "missed, with an error in a change of 21% (23% among films), against a bar of 11% and 64% for predicting no change", "least_change_taken_as_resolved": "26%"}, "refractive index": {"bar": "missed, with an error in a change of 4.1% among films, against a bar of 3.5% and 19% for predicting no change", "least_change_taken_as_resolved": "7%"}, "dielectric constant κ": {"bar": "missed, with an error in a change of 37% (45% among films), against a bar of 15% and 90% for predicting no change", "least_change_taken_as_resolved": "57%"}, "Tauc gap": {"bar": "missed, with an error in a change of 23%, against a bar of 9% and 39% for predicting no change", "least_change_taken_as_resolved": "26%"}, "mean bond length": {"bar": "missed, with an error in a change of 2.7% among films, against a bar of 2% and 22% for predicting no change", "least_change_taken_as_resolved": "4%"}, "mean coordination number": {"bar": "missed, with an error in a change of 13% (15% among films), against a bar of 10% and 69% for predicting no change", "least_change_taken_as_resolved": "17%"}}}, "known_limit": "In the comparison with measurements, five of nine films with much La or Zr had a calculated κ of 1.6 to 1.8 times the measured one, though two of LaLuO₃ had a third too little. So a rise in κ that comes from adding either may not be real.", "atoms_in_the_cell": {"Al": 16, "La": 22, "O": 62, "Ta": 2}, "density_g_per_cm3": 5.505, "youngs_modulus_gpa": 100.016, "mean_coordination": 5.825, "mean_bond_length_angstrom": 2.254, "formation_energy_ev_per_atom": -3.549, "static_dielectric_constant": 20.26, "refractive_index": 1.95, "tauc_gap_ev": 5.383, "bulk_modulus_gpa": 93.201, "shear_modulus_gpa": 37.852, "electronic_dielectric_constant": 3.7, "hse06_gap_between_levels_at_gamma_ev": 4.981, "failures": [], "structure_from_the_learned_potential": {"cubic_cell_side_angstrom": 11.361, "positions_angstrom": {"Al": [[1.859, 10.916, 7.311], [2.235, 0.684, 9.709], [1.214, 3.765, 9.739], [9.611, 2.529, 9.441], [10.394, 4.953, 4.536], [5.395, 0.935, 9.99], [3.622, 9.219, 11.225], [10.446, 11.082, 9.211], [7.127, 6.602, 9.001], [5.921, 4.793, 2.543], [1.306, 5.02, 6.878], [6.554, 3.56, 8.709], [5.473, 1.994, 3.87], [3.865, 6.412, 7.089], [5.154, 11.178, 1.354], [6.527, 8.67, 10.425]], "La": [[8.618, 2.081, 3.563], [9.856, 5.244, 8.204], [0.944, 10.447, 0.914], [4.339, 5.686, 10.554], [1.41, 7.982, 9.001], [3.309, 2.563, 0.907], [1.173, 6.196, 1.506], [8.834, 8.616, 6.929], [0.046, 2.094, 6.07], [2.889, 0.162, 3.929], [0.073, 2.555, 1.47], [1.055, 8.022, 4.917], [8.551, 11.219, 0.667], [4.645, 7.946, 2.792], [5.078, 9.557, 7.624], [7.794, 0.87, 7.105], [6.519, 5.353, 5.835], [3.826, 2.438, 7.222], [3.004, 4.648, 4.301], [9.811, 7.911, 10.915], [8.91, 7.195, 3.025], [8.297, 4.65, 0.371]], "O": [[8.612, 6.137, 9.926], [1.164, 1.145, 11.149], [11.069, 5.031, 6.161], [10.104, 9.204, 2.043], [10.838, 3.533, 10.226], [10.506, 0.471, 2.16], [1.857, 1.259, 2.334], [10.573, 10.12, 10.662], [10.532, 7.576, 8.368], [9.837, 2.55, 7.694], [10.054, 8.882, 4.799], [6.666, 3.063, 7.024], [10.617, 3.271, 4.021], [5.035, 9.523, 10.251], [5.041, 5.712, 3.759], [8.319, 10.864, 3.317], [1.005, 5.106, 8.574], [7.055, 10.133, 6.192], [5.278, 2.668, 9.499], [7.056, 8.326, 4.162], [9.996, 6.038, 1.134], [10.062, 0.516, 4.942], [9.41, 0.936, 9.997], [6.475, 3.371, 3.452], [1.873, 9.239, 6.893], [6.261, 0.516, 0.139], [7.849, 9.188, 0.025], [7.196, 5.853, 2.02], [3.652, 10.159, 1.399], [8.093, 3.414, 9.559], [3.501, 6.957, 8.716], [3.78, 0.832, 10.721], [4.03, 2.369, 4.754], [0.703, 0.07, 8.559], [6.606, 0.921, 4.681], [6.127, 0.24, 8.524], [2.253, 9.871, 10.329], [5.114, 7.435, 6.47], [8.689, 5.337, 4.582], [4.787, 1.173, 2.453], [6.041, 5.227, 8.751], [1.919, 3.552, 6.2], [7.037, 8.424, 8.716], [9.44, 10.606, 7.859], [0.872, 10.107, 3.615], [8.972, 2.624, 1.413], [4.933, 4.328, 1.181], [6.253, 6.958, 10.647], [0.723, 7.704, 11.224], [3.622, 7.561, 0.547], [6.114, 10.037, 2.29], [11.196, 6.285, 3.696], [2.543, 7.176, 3.34], [4.735, 9.967, 4.542], [7.994, 6.378, 7.35], [4.301, 4.769, 6.588], [1.851, 0.651, 5.958], [3.296, 0.085, 8.175], [2.123, 4.433, 11.086], [2.23, 6.368, 6.265], [1.838, 4.083, 2.411], [2.123, 2.454, 8.98]], "Ta": [[6.637, 10.159, 4.22], [10.294, 10.427, 3.61]]}}, "structure_relaxed_by_dft": {"cubic_cell_side_angstrom": 11.346, "positions_angstrom": {"Al": [[1.881, 10.9, 7.286], [2.239, 0.636, 9.709], [1.207, 3.741, 9.724], [9.581, 2.518, 9.448], [10.384, 4.944, 4.546], [5.387, 0.931, 9.956], [3.61, 9.21, 11.207], [10.434, 11.066, 9.198], [7.114, 6.584, 8.991], [5.913, 4.804, 2.545], [1.301, 5.015, 6.877], [6.535, 3.548, 8.69], [5.462, 2.004, 3.841], [3.86, 6.406, 7.087], [5.129, 11.185, 1.31], [6.518, 8.647, 10.425]], "La": [[8.611, 2.11, 3.573], [9.848, 5.226, 8.216], [0.942, 10.444, 0.932], [4.329, 5.683, 10.534], [1.402, 8.0, 8.973], [3.318, 2.58, 0.876], [1.169, 6.196, 1.511], [8.816, 8.59, 6.93], [0.05, 2.067, 6.087], [2.895, 0.162, 3.892], [0.069, 2.567, 1.476], [1.055, 8.016, 4.916], [8.532, 11.183, 0.682], [4.66, 7.935, 2.791], [5.061, 9.506, 7.612], [7.794, 0.853, 7.086], [6.505, 5.328, 5.827], [3.812, 2.415, 7.202], [2.981, 4.643, 4.299], [9.807, 7.897, 10.92], [8.899, 7.189, 3.034], [8.248, 4.661, 0.376]], "O": [[8.598, 6.134, 9.917], [1.144, 1.141, 11.115], [11.047, 5.051, 6.17], [10.082, 9.191, 2.052], [10.816, 3.528, 10.211], [10.505, 0.477, 2.175], [1.862, 1.258, 2.306], [10.565, 10.098, 10.645], [10.525, 7.568, 8.357], [9.825, 2.537, 7.7], [10.043, 8.872, 4.812], [6.683, 3.056, 7.003], [10.615, 3.259, 4.039], [5.036, 9.521, 10.257], [5.025, 5.699, 3.768], [8.31, 10.862, 3.303], [1.009, 5.094, 8.574], [7.041, 10.102, 6.162], [5.242, 2.661, 9.463], [7.038, 8.315, 4.11], [9.988, 6.012, 1.135], [10.017, 0.516, 4.968], [9.385, 0.922, 9.988], [6.48, 3.378, 3.444], [1.919, 9.22, 6.873], [6.274, 0.525, 0.112], [7.849, 9.15, 0.034], [7.17, 5.888, 2.026], [3.629, 10.144, 1.401], [8.066, 3.407, 9.559], [3.511, 7.0, 8.704], [3.789, 0.809, 10.729], [4.018, 2.385, 4.721], [0.705, 0.047, 8.524], [6.576, 0.911, 4.656], [6.103, 0.247, 8.477], [2.259, 9.898, 10.294], [5.135, 7.401, 6.466], [8.675, 5.31, 4.571], [4.778, 1.197, 2.415], [6.023, 5.214, 8.748], [1.901, 3.546, 6.186], [7.025, 8.403, 8.712], [9.428, 10.581, 7.851], [0.876, 10.099, 3.623], [8.963, 2.647, 1.423], [4.947, 4.332, 1.167], [6.247, 6.933, 10.638], [0.745, 7.709, 11.212], [3.631, 7.551, 0.536], [6.099, 10.064, 2.266], [11.188, 6.271, 3.706], [2.541, 7.176, 3.339], [4.711, 9.941, 4.515], [7.981, 6.347, 7.345], [4.274, 4.75, 6.631], [1.885, 0.668, 5.949], [3.312, 0.072, 8.169], [2.119, 4.414, 11.067], [2.224, 6.373, 6.282], [1.841, 4.082, 2.41], [2.113, 2.427, 8.959]], "Ta": [[6.62, 10.166, 4.201], [10.276, 10.423, 3.625]]}}, "run_times": ["melt and quench on the learned potential PET-MAD-S 1.6, 6 runs (102 atoms): 4,656 to 5,280 s each on 4 vCPUs (AMD EPYC, Intel Xeon).", "r²SCAN+rVV10 relaxation in VASP, 6 runs (102 atoms): 448 to 593 s each on 16 vCPUs (AMD EPYC, Intel Xeon).", "r²SCAN response to a field in VASP, 4 runs (102 atoms): 1,648 to 3,226 s each on 16 vCPUs (AMD EPYC, Intel Xeon).", "r²SCAN+rVV10 force constants in VASP, 4 runs (102 atoms): 711 to 1,425 s each on 16 vCPUs (AMD EPYC, Intel Xeon).", "r²SCAN+rVV10 elastic constants in VASP, 5 runs (102 atoms): 1,350 to 2,717 s each on 16 vCPUs (AMD EPYC, Intel Xeon).", "HSE06 levels in VASP, 4 runs (102 atoms): 279 to 649 s each on 16 vCPUs (AMD EPYC, Intel Xeon).", "r²SCAN optical spectrum in VASP, 4 runs (102 atoms): 865 to 1,693 s each on 16 vCPUs (AMD EPYC, Intel Xeon).", "r²SCAN+rVV10 elastic constants in VASP, with no result: 1,499 s on 16 vCPUs (Intel Xeon)."]}